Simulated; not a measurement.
{"formula": "WF5", "space_group": "C2/c", "property": "electric field gradients and quadrupole couplings", "method": {"name": "r²SCAN+U+rVV10 (U = 3 eV on W)", "program": "dft", "known_error": "In our tests on 74 crystals, none a known magnet or with a U, 83 quadrupole couplings lay typically 10% from the measured ones, but small ones can be far off, and in four salts with nearly degenerate d orbitals Fe's Mössbauer splittings were mostly 1.6 to 3 times too large."}, "notes": ["The gradients are for atoms at rest. Vzz is the tensor's principal value of largest size. A site's number counts its element's sites in the structure's order.", "Spin–orbit coupling is left out, which can move the gradients at and beside W. In our tests it moved some heavy elements' by next to nothing, and Bi's in Bi₂Se₃ by over half.", "We haven't compared a gradient at W with measurement, so the known error doesn't cover it.", "The gradients are those of the magnetic state, whose order, uneven filling of the orbitals or slight distortion can give a site a gradient or an asymmetry that the structure's symmetry forbids. Where it makes a site's atoms differ, the largest is given.", "The remaining notes are on the crystal's structure and ground state.", "The magnetic orders were compared without spin–orbit coupling, which is strong on W, and can change which is lowest.", "r²SCAN+U+rVV10 can choose the wrong magnetic order, or give one to a crystal that really has none.", "A U can give moments to a compound with one d electron that really has none, as it does the metal SrVO₃, and VO₂, whose ions really pair."], "caution": "Some of these results are doubtful; see the notes after them.", "values": {"sites": {"W": {"Vzz_1e21_V_per_m2": 44.2, "asymmetry": 0.98}, "F1": {"Vzz_1e21_V_per_m2": 14.1, "asymmetry": 0.04, "Vzz_axis": "at 20° to its shortest bond (to W)"}, "F2": {"Vzz_1e21_V_per_m2": 5.5, "asymmetry": 0.08, "Vzz_axis": "towards a neighbouring W"}, "F3": {"Vzz_1e21_V_per_m2": 5.34, "asymmetry": 0.13, "Vzz_axis": "towards a neighbouring W"}}}, "structure": {"cell": {"a": 5.239, "b": 9.047, "c": 7.238, "beta": 107.24}, "sites": [["W", "4c", 0.25, 0.25, 0], ["F", "4e", 0, 0.6734, 0.25], ["F", "8f", 0.0372, 0.1548, 0.4503], ["F", "8f", 0.178, 0.4076, 0.1415]], "relaxed_in": "r²SCAN+U+rVV10 (U = 3 eV on W)", "starting_structure": "a calculated one from the Materials Project"}, "ground_state": {"method": "r²SCAN+U+rVV10", "program": "dft", "energy_above_hull_meV_per_atom": 66, "magnetic_order": "ferromagnetic", "kind_of_order_is_decided_in_this_method": false}, "notes_on_the_results": {"notes": ["By Löwdin's projections, F1's p orbital along the axis of Vzz holds 1.73 electrons, and the two across it 1.90 each on average; F2's p orbital along the axis of Vzz holds 1.79 electrons, and the two across it 1.86 each on average; F3's p orbital along the axis of Vzz holds 1.79 electrons, and the two across it 1.86 each on average. These counts move charge from anions to cations, so they compare only between sites with like neighbours, and to about 0.03 electron. In our tests an imbalance of under 0.2 electron followed the gradient poorly.", "Where the asymmetry is near 1, Vzz's sign and axis say little.", "The remaining notes are on the crystal's structure and ground state.", "The crystal's relaxation began in space group P2_1/c with 24 atoms in the primitive cell, and ended within 0.03 Å of the higher symmetry of space group C2/c.", "Another structure of this formula, one built by analogy with a form of MoF₅, in space group C2/m, lies 62 meV per atom below the crystal.", "The magnetic order is undecided, since the lowest states are too close to rank with confidence.", "The electrons with a U may settle in several states, and this is the lowest that a search found in this cell.", "The gap in r²SCAN+U+rVV10 may be too narrow, but a U on Mo or W can also open a gap in a crystal that is really a metal."]}, "run_times": {"this_property": ["r²SCAN+U+rVV10 single point with electric field gradients (24 atoms, 120 k-points, spin-polarised): 40 s on 16 vCPUs (AMD EPYC).", "r²SCAN+U+rVV10 single point (24 atoms, 120 k-points, spin-polarised): 60 s on 16 vCPUs (AMD EPYC).", "Together these used 27 vCPU-minutes."]}}